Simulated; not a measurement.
{"formula": "YAuGe", "space_group": "P6_3mc", "property": "surface energy and work function", "of": {"face": "(0 0 0 1)", "terminations": ["half a plane of Y, with Au at 1.60 Å beneath it as cut", "half a plane of Y, with Ge at 1.55 Å beneath it as cut"]}, "method": {"name": "r²SCAN on a slab", "program": "dft", "known_error": "In our r²SCAN tests, work functions were 0.2 eV too low on average and up to 0.7 (37 faces of 16 crystals), and five elements' mean surface energies within 21% of measurement; compounds' are untested."}, "notes": ["The surface stress is rough: in our test on one face of a metal, it went from 0.8 to 1.9 N/m with the mesh and the thickness.", "The cut leaves half of one plane on each side, and a face that ends in a whole plane can have very different values.", "The slab's two sides differ, so its energy and stress are their means, and any pair of numbers is in the order of the terminations.", "The slab is bare and stoichiometric. A learned potential (PET-OMat) chose its cut and starting positions, from which r²SCAN relaxed it, with its middle held. A reconstruction may have been missed, and no other thickness was tried.", "The values leave out spin–orbit coupling."], "caution": "The crystal's structure or ground state is in some doubt; see the notes after the results.", "values": {"mean_surface_energy_J_per_m2": 1.42, "work_function_eV": [2.38, 2.5], "mean_tensile_surface_stress_averaged_over_directions_N_per_m": 1.1, "outer_atoms_move_out_from_slab_middle_A": [{"Y": -0.29}, {"Y": -0.27}]}, "structure": {"cell": {"a": 4.422, "c": 7.414}, "sites": [["Y", "2a", 0, 0, 0], ["Au", "2b", "1/3", "2/3", 0.2163], ["Ge", "2b", "1/3", "2/3", 0.7914]], "relaxed_in": "r²SCAN", "starting_structure": "a measured one from the Crystallography Open Database", "slab": {"atoms": 24, "thickness_A": 14.8, "surface_cell": {"a": 4.42, "b": 7.66, "gamma": 90.0}}}, "ground_state": {"method": "r²SCAN", "program": "dft", "energy_above_hull_meV_per_atom": 0, "magnetic_order": "none"}, "notes_on_the_results": {"notes": ["The cut breaks 17.7 Y–Au (3.01 to 3.31 Å) and 17.7 Y–Ge (2.99 to 3.34 Å) bonds per nm², besides 5.9 Au–Ge (3.15 Å) contacts, for the two new faces together.", "Another cut of this face gives 1.39 J/m², as the mean of its two sides.", "The remaining notes are on the crystal's structure and ground state.", "Learned potentials relaxed some other structures of this formula and put them higher, and DFT didn't calculate them, so one may still be lower.", "Spin–orbit coupling takes the ground state's density of states at the Fermi level from 0.13 to 0.10 per eV per atom."]}, "run_times": {"this_property": ["The learned potential PET-OMat, first guess at the structure, which DFT may not use (6 atoms): 6 s on 4 vCPUs (AMD EPYC).", "The learned potential PET-OMat, screening and relaxations of candidate slabs, 3 runs (at most 112 atoms): from 30 s (1 face) to 3.1 min (12 faces) on 16 vCPUs (Intel Xeon), summing to 4.1 min.", "r²SCAN relaxation in a fixed cell, 6 runs (cell with vacuum): from 16 s (12 atoms, 81 k-points, 4 steps) to 5.1 min (60 atoms, 20 k-points, 6 steps) on 16 vCPUs (AMD EPYC), summing to 11 min.", "r²SCAN single point, 7 runs: from 30 s (12 atoms, 936 k-points) to 4.6 min (60 atoms, 42 k-points, cell with vacuum) on 16 vCPUs (AMD EPYC), summing to 12 min.", "r²SCAN single point, 4 runs: from 22 s (6 atoms, 1,521 k-points) to 3.1 min (6 atoms, 1,950 k-points) on 4 vCPUs (AMD EPYC), summing to 6.3 min.", "Together these used 7.7 vCPU-hours.", "These runs were for 6 cuts of its faces together."]}}